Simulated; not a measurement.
{"property": "hyperfine couplings of a paramagnetic defect, as ESR and ENDOR would see them", "host": "3C-SiC", "formula": "SiC", "defect": "a vacancy of Si", "symbol": "v_Si", "charge": -1, "spin_S": "3/2", "method": "Every coupling is calculated by DFT, and not measured, in the plane-wave PAW program VASP 6.6.1 (a patched build), with the tensors as in Szász, Hornos, Marsman and Gali (Phys. Rev. B 88, 075202). Each is under its method's name: the screened hybrid HSE06; DD-PBE0, an unscreened hybrid with a share of 1/ε∞ = 0.153 of exact exchange (with ε∞ from r²SCAN in our DFT code); the meta-GGA r²SCAN; or the GGA PBEsol. With less exact exchange a trapped carrier tends to spread further. The cell has 216 sites, on r²SCAN's lattice from our DFT code, with the Γ point alone, a cutoff of 400 eV and the PAW files C and Si_GW. The starting structure and the spin came from an earlier search over sites, shapes and spins, in r²SCAN and HSE06 in our DFT code. HSE06 relaxed it at that spin, aiming at forces under 0.05 eV/Å. Each method was then made self-consistent at that one structure and spin, from HSE06's orbitals. The contact term includes VASP's perturbative term for the core's polarisation at C, which VASP finds with a GGA's potential in every method. It leaves out the frozen core's polarisation at Si. The calculation is scalar-relativistic, with no spin–orbit coupling, and so has no g shift and no orbital term. It has no vibrations either. Nuclear spins, moments and abundances are from EasySpin's table, after Stone (IAEA INDC(NDS)-0658 and 0650).", "lab_check": "For nuclei other than transition-metal guests' own, the method passed its check against 73 measured couplings of 45 centres: HSE06's median error in a coupling's size was 7%, with 65 within 30%. DD-PBE0's was 7%, r²SCAN's 10% and PBEsol's 19%. HSE06's median error in 16 measured quadrupole couplings' sizes was 8%, and 58 of 71 centres had the point group of their source's model. Signs weren't checked, and many of the measured values were read from abstracts or from others' tables. Another 8 measured centres have no finished calculation.", "known_error": "In tests in HSE06 on a few centres, the largest coupling of the atom with the most spin changed by up to 7% in a cell twice as large (5 centres, in SiC, AlN, Si₃N₄ and HfO₂), by up to 3% with a higher cutoff and finer grids (9 centres), and by under 1% when relaxed further (10). In the first two of those tests, weaker couplings changed by up to 11% and 6%. All of those were at the Γ point. For five more centres in smaller cells of InGaZnO₄, In₂O₃ and ZnO, three of them at a mean-value point, the higher cutoff and finer grids changed none by over 4%. In narrower gaps the spin reaches further, and the errors are larger: for Se⁺ in Si, in PBEsol, 512 sites on a mesh changed the nearest Si's coupling by about 20%, and a weaker one by over a factor of two. Each PAW file was tested on a few small radicals or free ions, against all-electron X2C in PySCF in the same functional, with the coupling's operator by our own code. Each isotope below has VASP's error in a for the worst test with s-like spin, and for the worst with pure p or d spin, whose a comes from polarisation alone, where there was such a test. Those errors are percentages of the all-electron HSE06 value, and a positive one lies on the side away from zero. With p or d spin, much of r²SCAN's and PBEsol's difference from HSE06 in a is this error in the core's treatment, so b and the atoms' spins compare the functionals more fairly. The field gradients weren't tested in that way. Quadrupole couplings of B, Zn, Ga, Ge and In may be somewhat off. Searching 61 defects again, with three times the random moves, found a lower state at 7 of their 183 stable charges (4%).", "definitions": "Couplings are for H = S·A·I, with the state's whole spin S, and include the sign of the isotope's magnetic moment. The isotropic part a is the contact term. The axial part b is half of the dipolar principal value of largest size, so an axial tensor has a + 2b along its axis and a − b across it. At g = 2, 28.0 MHz splits a line by 1 mT. Vzz is the electric field gradient's principal value of largest size, and η is |Vxx − Vyy|/|Vzz|. In the methods other than HSE06, b and Vzz are from the principal values whose axes lie nearest to HSE06's. An atom's spin is the net spin, in electrons, of all the space that is nearer to it than to any other atom, so a vacancy's is shared among its neighbours. The parts by angular momentum are those within its PAW sphere, which misses much of a diffuse orbital and can take in some of a neighbour's. Places are in Å from the defect's middle. They and the axes are in the Cartesian frame of the primitive cell below. A small v is a vacancy.", "notes": ["Another state, with Sz = 1/2, was relaxed too, and in HSE06 lies 0.21 eV above this one. That one has opposed spins, and so is a mixture of spin states, whose own energies usually lie further apart.", "No mesh was run in this host to show the one k-point's error. In most centres in 4H-SiC a mesh moves some shell's coupling by over a tenth in PBEsol, so some here are probably as rough."], "structure_in_HSE06": {"in_words": "A 4-fold site of Si is empty.", "atoms_as_element_x_y_z_spin": ["C 1.18 -1.18 -1.18 0.60", "C 1.18 1.18 1.18 0.60", "C -1.18 1.18 -1.18 0.60", "C -1.18 -1.18 1.18 0.60"]}, "spin_on_all_atoms_by_element": {"HSE06": {"C": 2.87, "Si": 0.13}, "DD-PBE0": {"C": 2.84, "Si": 0.16}, "r²SCAN": {"C": 2.9, "Si": 0.1}, "PBEsol": {"C": 2.78, "Si": 0.22}}, "isotopes": {"¹³C": {"I": "1/2", "γ/2π_MHz/T": 10.708, "natural_abundance_percent": 1.07, "tests_on_radicals": {"with s-like spin": {"all_electron_a_in_HSE06_MHz": 288, "VASP's_error_percent": {"HSE06": 1, "r²SCAN": 9, "PBEsol": 5}}, "with pure p spin": {"all_electron_a_in_HSE06_MHz": 83.2, "VASP's_error_percent": {"HSE06": 5, "r²SCAN": 40, "PBEsol": 19}}, "VASP's_error_in_b_in_HSE06_percent": 3}}, "²⁹Si": {"I": "1/2", "γ/2π_MHz/T": -8.465, "natural_abundance_percent": 4.6832, "tests_on_radicals": {"with s-like spin": {"all_electron_a_in_HSE06_MHz": -416, "VASP's_error_percent": {"HSE06": 1, "r²SCAN": -5, "PBEsol": 2}}, "with pure p spin": {"all_electron_a_in_HSE06_MHz": -145, "VASP's_error_percent": {"HSE06": 3, "r²SCAN": -15, "PBEsol": 8}}, "VASP's_error_in_b_in_HSE06_percent": -1}}}, "about_the_shells": "No symmetry was imposed on the runs. The approximate point group has those of the crystal's operations that keep the nearby atoms within 0.07 Å (0.2 Å in a flexible network, if its bonds match), and the main spins and their couplings within 15%, in HSE06 or on a mesh if one was run. Spins and tensors are averaged over it, since the supercell and its k-point often have less symmetry than the defect. Where they split like nuclei by more than that, the group found is too low. A shell is the nuclei of one element that lie about as far from the defect's middle and whose principal values match within about 5% of the largest, by symmetry or by chance. Its values are their mean, and its place, neighbours and axis are those of one of them. Only the defect's own atoms, those with the most spin and the most strongly coupled are given, and none that lies nearly as close to the defect's image in the next cell. The values are for one frozen structure, whose spin can be gathered on fewer atoms than ESR finds. A real centre that hops or tunnels between like distortions shows their average, and one on another of the host's sites may differ.", "approximate_point_group": "Td", "shells": [{"nucleus": "¹³C", "count": 4, "role": "the one with the most spin in HSE06", "place_Å": "-1.18 -1.18 1.18", "neighbours": "3 Si at 1.83 Å", "spin_on_each_atom": {"HSE06": 0.603, "DD-PBE0": 0.589, "r²SCAN": 0.601, "PBEsol": 0.549}, "spin_in_its_sphere_in_HSE06": {"s": 0.03, "p": 0.301}, "isotropic_a_MHz": {"DD-PBE0": 43.2, "r²SCAN": 59.0}, "core's_part_of_a_in_HSE06_MHz": -20.0, "axial_b_MHz": {"HSE06": 17.4, "DD-PBE0": 17.1, "r²SCAN": 17.9, "PBEsol": 15.5}, "principal_values_in_HSE06_MHz": [81.3, 29.1, 29.1], "axis_of_b_in_HSE06": "0.58 0.58 -0.58"}, {"nucleus": "²⁹Si", "count": 12, "place_Å": "-2.17 0.01 2.17", "from_the_nearest_atom_with_the_most_spin_Å": 1.83, "neighbours": "4 C at 1.83 to 1.91 Å", "spin_on_each_atom": {"HSE06": 0.008, "DD-PBE0": 0.009, "r²SCAN": 0.005, "PBEsol": 0.013}, "spin_in_its_sphere_in_HSE06": {"s": -0.003, "p": -0.006, "d": 0.009}, "isotropic_a_MHz": {"DD-PBE0": 7.91, "r²SCAN": 8.52}, "axial_b_MHz": {"HSE06": -0.19, "DD-PBE0": -0.2, "r²SCAN": -0.17, "PBEsol": -0.19}, "principal_values_in_HSE06_MHz": [9.06, 8.76, 8.34], "axis_of_b_in_HSE06": "-0.33 0.88 0.33"}, {"nucleus": "¹³C", "count": 12, "place_Å": "-1.09 -3.28 3.28", "from_the_nearest_atom_with_the_most_spin_Å": 2.96, "neighbours": "4 Si at 1.88 to 1.91 Å", "spin_on_each_atom": {"HSE06": 0.031, "DD-PBE0": 0.033, "r²SCAN": 0.033, "PBEsol": 0.036}, "spin_in_its_sphere_in_HSE06": {"s": 0.003, "p": 0.017}, "isotropic_a_MHz": {"DD-PBE0": 4.7, "r²SCAN": 5.56}, "core's_part_of_a_in_HSE06_MHz": -1.13, "axial_b_MHz": {"HSE06": 1.2, "DD-PBE0": 1.24, "r²SCAN": 1.28, "PBEsol": 1.33}, "principal_values_in_HSE06_MHz": [7.23, 3.64, 3.62], "axis_of_b_in_HSE06": "-0.28 -0.68 0.68"}, {"nucleus": "²⁹Si", "count": 12, "place_Å": "0.00 -4.36 -4.36", "from_the_nearest_atom_with_the_most_spin_Å": 4.65, "neighbours": "4 C at 1.88 to 1.89 Å", "spin_on_each_atom": {"HSE06": 0.004, "DD-PBE0": 0.005, "r²SCAN": 0.005, "PBEsol": 0.005}, "spin_in_its_sphere_in_HSE06": {"p": 0.002, "d": 0.001}, "isotropic_a_MHz": {"DD-PBE0": -1.21, "r²SCAN": -1.4}, "axial_b_MHz": {"HSE06": -0.3, "DD-PBE0": -0.31, "r²SCAN": -0.32, "PBEsol": -0.33}, "principal_values_in_HSE06_MHz": [-1.74, -0.86, -0.82], "axis_of_b_in_HSE06": "0.59 0.57 0.57"}, {"nucleus": "²⁹Si", "count": 12, "place_Å": "-4.36 -2.18 -2.18", "from_the_nearest_atom_with_the_most_spin_Å": 4.73, "neighbours": "4 C at 1.88 to 1.89 Å", "spin_on_each_atom": {"HSE06": -0.001, "DD-PBE0": -0.001, "r²SCAN": -0.001, "PBEsol": -0.001}, "isotropic_a_MHz": {"DD-PBE0": 0.57, "r²SCAN": 0.67}, "axial_b_MHz": {"HSE06": -0.06, "DD-PBE0": -0.06, "r²SCAN": -0.06, "PBEsol": -0.05}, "principal_values_in_HSE06_MHz": [0.71, 0.63, 0.49], "axis_of_b_in_HSE06": "0.96 0.21 0.21"}, {"nucleus": "²⁹Si", "count": 6, "place_Å": "0.00 0.00 4.35", "from_the_nearest_atom_with_the_most_spin_Å": 3.58, "neighbours": "4 C at 1.88 to 1.89 Å", "spin_on_each_atom": {"HSE06": 0.0, "DD-PBE0": 0.001, "r²SCAN": 0.0, "PBEsol": 0.001}, "isotropic_a_MHz": {"DD-PBE0": 0.45}, "axial_b_MHz": {"HSE06": -0.12, "DD-PBE0": -0.12, "r²SCAN": -0.12, "PBEsol": -0.12}, "principal_values_in_HSE06_MHz": [0.68, 0.53, 0.24], "axis_of_b_in_HSE06": "0.00 0.00 1.00"}, {"nucleus": "²⁹Si", "count": 12, "place_Å": "-2.18 -2.18 4.35", "from_the_nearest_atom_with_the_most_spin_Å": 3.46, "neighbours": "4 C at 1.89 Å", "spin_on_each_atom": {"HSE06": -0.001, "DD-PBE0": -0.001, "r²SCAN": -0.001, "PBEsol": 0.0}, "isotropic_a_MHz": {"DD-PBE0": 0.39, "r²SCAN": 0.47}, "axial_b_MHz": {"HSE06": -0.15, "DD-PBE0": -0.15, "r²SCAN": -0.16, "PBEsol": -0.13}, "principal_values_in_HSE06_MHz": [0.6, 0.53, 0.11], "axis_of_b_in_HSE06": "-0.30 -0.30 0.91"}], "zero_field_splitting": {"about": "It's for H = D(Sz² − S(S+1)/3) + E(Sx² − Sy²), and has only the electrons' magnetic dipole interaction, in one spin-polarised determinant. That leaves out spin–orbit coupling, which matters beside heavier atoms, or where two spins share one atom or a diatomic. It isn't corrected for spin contamination, which can change it by tens of per cent. A D or an E under about 150 MHz can be wholly the supercell's, and where E is near D/3, D's sign means little. Unless symmetry makes it zero, a small E beside a large D is rough, and is given only as a bound. It missed its check against 8 measured centres in diamond, SiC and h-BN: HSE06's median error in D's size was 42%, with 6 too large, and PBEsol's was 23%.", "D_MHz": {"HSE06": 0, "DD-PBE0": 0, "r²SCAN": 0, "PBEsol": 0}, "size_of_E_MHz": {"HSE06": 0, "DD-PBE0": 0, "r²SCAN": 0, "PBEsol": 0}}, "agreement_between_methods": {"about": "Each is against HSE06. The overlap is 1 − Σ|s − s′|/Σ(|s| + |s′|) over all atoms, and is 1 where their spins are the same. The counts and the mean are over the shells above that have a principal value of 5 MHz or more in HSE06, and the mean is of the changes' sizes, in the principal value whose axis lies nearest to that of HSE06's largest.", "DD-PBE0": {"overlap_of_the_atoms'_spins": 0.98, "shells_with_the_same_sign_of_a": "3 of 3", "same_strongest_shell": true, "mean_change_in_the_largest_principal_value_percent": 5}, "r²SCAN": {"overlap_of_the_atoms'_spins": 0.98, "shells_with_the_same_sign_of_a": "3 of 3", "same_strongest_shell": true, "mean_change_in_the_largest_principal_value_percent": 10}, "PBEsol": {"overlap_of_the_atoms'_spins": 0.93, "shells_with_the_same_sign_of_a": "3 of 3", "same_strongest_shell": true, "mean_change_in_the_largest_principal_value_percent": 15}}, "host_crystal": {"space_group": "F-43m", "primitive_cell_Å": ["2.1783 -2.1783 0.0000", "-2.1783 0.0000 -2.1783", "2.1783 2.1783 0.0000"], "supercell_matrix": [[-3, 0, 3], [-3, 0, -3], [-3, -6, -3]], "nearest_image_Å": 13.1}, "run_times": ["a rough start in PBEsol or PBEsol+U, an HSE06 relaxation, and the couplings in HSE06 and then in the three other methods, in VASP (215 atoms): 6,249 s on 16 vCPUs (AMD EPYC).", "a rough start in PBEsol or PBEsol+U and an HSE06 relaxation of the other state, in VASP (215 atoms): 1,050 s on 16 vCPUs (AMD EPYC)."]}